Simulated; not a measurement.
{"reaction": "[Ga(H₂O)₆]³⁺ + C₂H₃N ⇌ [Ga(C₂H₃N)(H₂O)₅]³⁺ + H₂O", "what": "Binding of C₂H₃N, to give Ga(III) with 1 × acetonitrile, at a net charge of +3", "ligand": {"name": "acetonitrile", "as_a_neutral_molecule": "C₂H₃N", "SMILES_without_its_movable_protons,_and_with_its_donors_numbered": "CC#[N:1]"}, "about": "An equilibrium in water at 25 °C and infinite dilution, of the sort that decides what wet etches, cleans and polishes dissolve and keep in solution. A complex here has one central atom, and is given in its lowest form found, with whatever number of bound waters that has. Ions and ligands are crossed to fill series, so many of these species would really precipitate, polymerise or react further, or form too slowly to be seen, and none of that is considered.", "series": ["Binding of C₂H₃N, to give M(III) with 1 × acetonitrile, at a net charge of +3", "Binding of L, with a charge of 0, to give Ga(III) with 1 × L, at a net charge of +3", "Binding of C₂H₃N, to give Ga(III) with n × acetonitrile, at a net charge of +3"], "method": {"solvent": "There are two models of the water, both inside a continuum. The fuller one gives each solute 12 explicit outer waters, beyond any that are bound to its centre. The other has no outer waters. The continuum has no hydrogen bonds, and hydrates small or highly charged ions too weakly, so without outer waters a reaction that neutralises charge is often too favourable by many powers of ten.", "structures": "The learned potential OrbMol-v2, with a cheap continuum and corrections from DFT, searched the number of bound waters, the donors, the protons' places, the shape and the conformation. The lowest forms were then relaxed in B3LYP-D4 by PySCF, in C-PCM water with SMD's radii, with def2-SVP on H to F, def2-TZVP on heavier atoms (less the main groups' f functions), and diffuse functions on N, chalcogens and halogens. They were ranked by their free energy in ωB97M-V, the main method, less 8 kJ/mol for each bound water, which is our estimate of its gain from outer waters. The lowest was given outer waters, as were any close second and any likely form with one or two more bound waters, which may last only among outer ones. The lowest of those was then taken, by that method and the potential's vibrations, or by DFT's own where those were in doubt. It's used in every method. The model with no outer waters uses the form from which that cluster was begun, which needn't be its own lowest. Except under its clusters, a species is described below as it is with no outer waters.", "outer_waters": "The learned potential searched about 250 arrangements of the outer waters on that form, and B3LYP-D4 relaxed the whole of the likeliest cluster in which the solute keeps its protons and ligands. Its vibrations are from one-sided differences of DFT's forces, less the potential's estimate of their anharmonic error. A solute X has the chemical potential of X(H₂O)₁₂, less that of (H₂O)₁₂ at a twelfth of the liquid's concentration. One minimum so stands for the liquid's many arrangements. Bound waters may come off as it relaxes, which leaves more than 12 outer ones, and those further ones are subtracted at water's own chemical potential. The solute's conformation isn't searched again among the waters, so it may keep an inner hydrogen bond that they would really open. A free ligand, or an ion with only water's ligands, usually has the mean of two or three independent searches. Any CCSD(T) value with outer waters is ωB97M-V's, plus what CCSD(T) changes in the reaction without them, in which each proton is for this counted as H₃O⁺ less H₂O. There is none if a species has another form among the waters.", "free_energies": "All methods share the terms for nuclear motion: a rigid rotor with B3LYP-D4's unscaled harmonic vibrations, from differences of its forces, with Grimme's free-rotor entropy for modes under about 100 cm⁻¹. Small imaginary wavenumbers, which waters' nearly free turns often give, count as real. The terms include the spin's multiplicity and the symmetry number, which for a complex and its clusters is that of its donors on the nearest ideal polyhedron, halved if it's chiral and its ligand isn't. A linear complex has the whole molecule's, if that is larger. Other forms, conformers and orbital degeneracy aren't counted. Solutes are at 1 mol/L, and water is the pure liquid.", "energies": "Final energies are single points by PySCF, in the def2-TZVPD basis with density fitting, in SMD's continuum of water at 25 °C, with SMD18's radii for Br and I and at least 2 Å for each metal. Elements past Kr have def2's scalar-relativistic core potentials, and there is no other relativity, no spin–orbit coupling and no counterpoise correction. The second continuum is C-PCM, with 1.2 times the van der Waals radii (1.32 Å for H, and at least 2.4 Å for metals) and no surface tensions. The values in a vacuum are on the same structures. There most ions with two or more negative charges don't bind their last electrons, which only the basis holds in. CCSD(T) is a composite estimate of its basis limit in a vacuum, with ωB97M-V's solvation energy added: Hartree–Fock in quadruple zeta, MP2's correlation extrapolated from triple and quadruple zeta (both by PySCF), and Psi4's DLPNO-CCSD(T) less its local MP2 in triple zeta, with its normal cut-offs, but for a tight one on pairs and looser ones on triples. The bases are jun-cc-pV(n+d)Z for H, B to F and Al to Cl, cc-pwCVnZ for the d block, and aug-cc-pwCVnZ less its highest diffuse shell for the heavier p block, with core potentials from Cu on. The d block's outer cores and the heavier p block's d shells are correlated, and other cores are frozen. On 14 small reactions of ours, the local approximation was 0.014 eV (0.6% of their mean size) from canonical CCSD(T) on average, and at most 0.04 eV (3%), and bound every complex a little too weakly. ωB97M-V was repeated in def2-QZVPPD, as a check of the basis. Psi4 repeated ωB97M-V as a second code, with PCMSolver's IEF-PCM on the same spheres, in the median of five tilings. It began from PySCF's orbitals in a small basis, and took from PySCF SMD's surface tensions and any core potentials' integrals.", "water": "With outer waters, a water molecule's chemical potential is the step from (H₂O)₁₂ to (H₂O)₁₃, by the means of about 16 searches of each. Without them, it's that of one molecule in the continuum, at 55.34 mol/L.", "properties": "Charges, spins and Wiberg's bond orders are of ωB97M-V's orbitals in SMD, in intrinsic atomic orbitals that are built on the free atoms' Hartree–Fock orbitals. The frontier levels are that calculation's too, where the lowest empty one is often a diffuse state, and the dipole is about the centre of mass.", "tests": "Of 464 species that were searched again with twice the starts, 13 came out over 14 kJ/mol lower with outer waters, which is 2.5 powers of ten in a constant, and 13 as much higher. The largest fall was 25 kJ/mol. Of 925 searches of outer waters on ions that had several, 1 ended over 25 kJ/mol above their middle one, or the lower of two. Such a stray is left out, but wouldn't be noticed in a complex with a ligand, which nearly always has only one. In 189 reactions with no outer waters, ωB97M-V/def2-QZVPPD was 2.9 kJ/mol from the main method on average (4.2% of their free energies' mean size). In 189 reactions with no outer waters, ωB97M-V by Psi4 was 0.9 kJ/mol from the main method on average (1.3% of their free energies' mean size).", "runs": "The runs below include those on rival forms, whose warnings needn't apply to the forms that are used."}, "doubts": ["Some of these results are doubtful; see the notes after them."], "results": [{"model": "with 12 outer waters", "equation": "[Ga(H₂O)₆]³⁺ + C₂H₃N ⇌ [Ga(C₂H₃N)(H₂O)₅]³⁺ + H₂O", "known_error": "Against 553 binding constants that were measured, or follow from measured constants, ωB97M-V's values with 12 outer waters were 2.5 powers of ten off on average (50% of their mean size), with a mean error of +1.8. The other methods' average misses were: PBE0-D3(BJ) 3.3, r²SCAN-D4 2.9, CCSD(T) 2.5 (on 131). Between like-charged cases that differ only in the ion or the ligand, the 2741 changes were off by 67% of their measured mean size, and 92% of the 1754 of a power of ten or more had the right sign. Within one oxidation state, the 2708 changes were off by 67% of their measured mean size, and 92% of the 1736 of a power of ten or more had the right sign. The check of ωB97M-V, whose marks were 2 powers of ten, 50% and 85%, was missed. For the 270 with a ligand that we class, like this one, as binding by one donor, the mean error was +0.3, with a standard deviation of 1.9. For the 7 with this ion, the mean error was +3.3, with a standard deviation of 3.2. Too few have this case's charges or this ligand to give an error for those.", "scatter": "Independent searches of one solute's outer waters scatter by about 6 kJ/mol, which here is a standard deviation of about 1.3 in the value.", "log₁₀ K of binding": {"ωB97M-V": -2.4, "PBE0-D3(BJ)": -0.7, "r²SCAN-D4": -1.5, "CCSD(T)": -3.5}, "agreement": "The 4 methods agree in sign, and span 2.8, or 117% of ωB97M-V's value. They share the structures and the model of the water, whose errors aren't in that spread."}, {"model": "with no outer waters", "equation": "[Ga(H₂O)₆]³⁺ + C₂H₃N ⇌ [Ga(C₂H₃N)(H₂O)₅]³⁺ + H₂O", "known_error": "Against 553 binding constants that were measured, or follow from measured constants, ωB97M-V's values with no outer waters were 9.3 powers of ten off on average (185% of their mean size), with a mean error of +9.3. The other methods' average misses were: PBE0-D3(BJ) 10.0, r²SCAN-D4 10.1, LC-ωPBE-D3(BJ) 10.4, CCSD(T) 9.1 (on 188). Between like-charged cases that differ only in the ion or the ligand, the 2741 changes were off by 121% of their measured mean size, and 93% of the 1754 of a power of ten or more had the right sign. Within one oxidation state, the 2708 changes were off by 120% of their measured mean size, and 93% of the 1736 of a power of ten or more had the right sign. The check of ωB97M-V, whose marks were 2 powers of ten, 50% and 85%, was missed. For the 270 with a ligand that we class, like this one, as binding by one donor, the mean error was +6.9, with a standard deviation of 5.1. For the 7 with this ion, the mean error was +16.2, with a standard deviation of 8.6. Too few have this case's charges or this ligand to give an error for those.", "log₁₀ K of binding": {"ωB97M-V": -2.6, "PBE0-D3(BJ)": -1.8, "r²SCAN-D4": -2.3, "LC-ωPBE-D3(BJ)": -1.6, "CCSD(T)": -3.6}, "agreement": "The 5 methods agree in sign, and span 2.0, or 77% of ωB97M-V's value. They share the structures and the model of the water, whose errors aren't in that spread.", "in_another_continuum": {"ωB97M-V in C-PCM": -1.7}, "repeats": {"ωB97M-V": -2.58, "ωB97M-V/def2-QZVPPD": -2.7, "ωB97M-V by Psi4": -2.44}}], "free_energy's_parts_kJ_per_mol": {"ωB97M-V energy in a vacuum": -142.7, "ωB97M-V SMD solvation": 149.5, "B3LYP-D4 nuclear motion, with spin and symmetry": 7.9, "total with no outer waters": 14.8, "ωB97M-V change to the model with outer waters": -1.1, "total with 12 outer waters": 13.7}, "species": [{"species": "[Ga(H₂O)₆]³⁺", "spin": "singlet", "coordination_number": 6, "shape": "octahedral", "bonds_to_the_centre": [{"donor": "H₂O", "B3LYP-D4_lengths_Å": [1.991, 1.992, 1.993, 1.997, 1.997, 1.997], "ωB97M-V_bond_orders": [0.4, 0.4, 0.4, 0.41, 0.41, 0.41]}], "ωB97M-V_charges_e": {"Ga": 1.45, "H₂O, on average": 0.26}, "most_positive_proton": {"on": "O", "ωB97M-V_charge_e": 0.459, "B3LYP-D4_bond_length_Å": 0.974}, "ωB97M-V_levels_eV": {"highest filled": -13.334, "lowest empty": 0.024}, "ωB97M-V_dipole_D": 5.44, "ωB97M-V_SMD_solvation_energy_kJ_per_mol": -2002.0, "CCSD_T1_diagnostic": 0.0099, "B3LYP-D4_zero_point_energy_kJ_per_mol": 399.4, "symmetry_number": 24, "searched": {"relaxations by the learned potential": 264, "constitutions ranked by DFT": 7, "forms that DFT began to relax": 4}, "its_clusters_with_outer_waters": [{"hydrogen_bonds_given_to_the_outer_waters": 12, "hydrogen_bonds_taken_from_them": 1, "ωB97M-V_charge_on_them_e": 1.03, "B3LYP-D4_bonds_to_the_centre_Å": {"H₂O": [1.981, 1.985, 1.989, 1.994, 2.031, 2.034]}, "ωB97M-V_chemical_potential_less_that_with_no_outer_waters_kJ_per_mol": -91.6}, {"hydrogen_bonds_given_to_the_outer_waters": 12, "hydrogen_bonds_taken_from_them": 2, "ωB97M-V_charge_on_them_e": 1.04, "B3LYP-D4_bonds_to_the_centre_Å": {"H₂O": [1.981, 1.982, 1.991, 1.997, 2.013, 2.026]}, "ωB97M-V_chemical_potential_less_that_with_no_outer_waters_kJ_per_mol": -92.7}, {"hydrogen_bonds_given_to_the_outer_waters": 12, "hydrogen_bonds_taken_from_them": 1, "ωB97M-V_charge_on_them_e": 1.04, "B3LYP-D4_bonds_to_the_centre_Å": {"H₂O": [1.988, 1.988, 1.991, 1.993, 2.008, 2.031]}, "ωB97M-V_chemical_potential_less_that_with_no_outer_waters_kJ_per_mol": -103.5}]}, {"species": "C₂H₃N", "spin": "singlet", "ωB97M-V_most_negative_donor's_charge_e": -0.41, "ωB97M-V_levels_eV": {"highest filled": -11.78, "lowest empty": 1.219}, "ωB97M-V_dipole_D": 5.35, "ωB97M-V_SMD_solvation_energy_kJ_per_mol": -17.9, "CCSD_T1_diagnostic": 0.0126, "B3LYP-D4_zero_point_energy_kJ_per_mol": 117.6, "symmetry_number": 3, "searched": {"relaxations by the learned potential": 88, "constitutions ranked by DFT": 1, "forms that DFT began to relax": 1}, "its_clusters_with_outer_waters": [{"hydrogen_bonds_given_to_the_outer_waters": 0, "hydrogen_bonds_taken_from_them": 1, "ωB97M-V_charge_on_them_e": -0.06, "ωB97M-V_chemical_potential_less_that_with_no_outer_waters_kJ_per_mol": 25.1}, {"hydrogen_bonds_given_to_the_outer_waters": 0, "hydrogen_bonds_taken_from_them": 1, "ωB97M-V_charge_on_them_e": -0.05, "ωB97M-V_chemical_potential_less_that_with_no_outer_waters_kJ_per_mol": 14.4}, {"hydrogen_bonds_given_to_the_outer_waters": 0, "hydrogen_bonds_taken_from_them": 1, "ωB97M-V_charge_on_them_e": -0.06, "ωB97M-V_chemical_potential_less_that_with_no_outer_waters_kJ_per_mol": 18.5}]}, {"species": "[Ga(C₂H₃N)(H₂O)₅]³⁺", "spin": "singlet", "coordination_number": 6, "shape": "octahedral", "opposite_each_other": ["H₂O and H₂O", "H₂O and H₂O", "H₂O and N of C₂H₃N"], "bonds_to_the_centre": [{"donor": "N of C₂H₃N", "B3LYP-D4_lengths_Å": [1.999], "ωB97M-V_bond_orders": [0.47]}, {"donor": "H₂O", "B3LYP-D4_lengths_Å": [1.999, 2.001, 2.002, 2.003, 2.009], "ωB97M-V_bond_orders": [0.4, 0.4, 0.4, 0.4, 0.39]}], "ωB97M-V_charges_e": {"Ga": 1.4, "C₂H₃N": 0.32, "H₂O, on average": 0.25}, "most_positive_proton": {"on": "O", "ωB97M-V_charge_e": 0.459, "B3LYP-D4_bond_length_Å": 0.975}, "ωB97M-V_levels_eV": {"highest filled": -13.043, "lowest empty": 0.113}, "ωB97M-V_dipole_D": 6.69, "ωB97M-V_SMD_solvation_energy_kJ_per_mol": -1839.6, "CCSD_T1_diagnostic": 0.0111, "B3LYP-D4_zero_point_energy_kJ_per_mol": 457.0, "symmetry_number": 4, "searched": {"relaxations by the learned potential": 132, "constitutions ranked by DFT": 4, "forms that DFT began to relax": 6}, "B3LYP-D4_harmonic_wavenumbers_cm⁻¹": "45 54 62 105 122 137 142 143 161 175 192 200 207 209 218 225 233 271 348 383 422 425 429 438 442 476 486 504 509 519 736 751 756 769 776 987 1021 1023 1356 1382 1383 1588 1591 1595 1595 1617 2420 3046 3151 3153 3704 3704 3707 3708 3713 3775 3777 3778 3779 3780", "B3LYP-D4_atoms_Å": "Ga 0.000 0.000 0.000; C 1.697 -3.779 1.985; C 1.179 -2.594 1.349; N 0.761 -1.646 0.842; H 1.819 -3.582 3.061; H 0.986 -4.606 1.835; H 2.669 -4.033 1.537; O -0.775 1.633 -0.875; O -0.187 0.822 1.816; O 1.824 0.807 -0.151; O -1.845 -0.770 0.120; O 0.190 -0.823 -1.812; H -0.259 2.457 -0.817; H -1.698 1.856 -0.655; H -0.583 0.279 2.522; H -0.625 1.692 1.852; H 2.091 1.137 -1.028; H 2.055 1.499 0.496; H -2.250 -1.073 -0.712; H -2.516 -0.236 0.584; H 0.981 -1.363 -1.992; H 0.078 -0.222 -2.571", "its_clusters_with_outer_waters": [{"hydrogen_bonds_given_to_the_outer_waters": 10, "hydrogen_bonds_taken_from_them": 2, "ωB97M-V_charge_on_them_e": 0.84, "B3LYP-D4_bonds_to_the_centre_Å": {"N of C₂H₃N": [2.055], "H₂O": [1.967, 2.0, 2.009, 2.01, 2.012]}, "ωB97M-V_chemical_potential_less_that_with_no_outer_waters_kJ_per_mol": -86.7}], "the_first_cluster's_B3LYP-D4_atoms_Å": "Ga 0.000 0.000 0.000; C 1.528 -3.887 2.048; C 1.082 -2.675 1.401; N 0.722 -1.710 0.883; H 0.796 -4.685 1.856; H 2.509 -4.175 1.642; H 1.608 -3.709 3.130; O -0.774 1.613 -0.921; O -0.384 0.660 1.812; O 1.814 0.834 0.120; O -1.776 -0.921 -0.185; O 0.546 -0.762 -1.778; H -0.122 2.315 -1.219; H -1.517 2.077 -0.437; H -1.072 0.199 2.381; H -0.502 1.642 1.949; H 2.224 0.927 -0.781; H 1.811 1.759 0.506; H -2.017 -1.090 -1.138; H -2.555 -0.463 0.259; H -0.223 -0.999 -2.357; H 1.147 -0.138 -2.274; O -3.687 0.283 1.172; H -3.344 0.018 2.062; H -4.598 -0.043 1.114; O -2.783 2.730 0.401; H -3.423 3.276 -0.080; H -3.265 1.921 0.706; O -2.234 -0.470 3.312; H -2.298 -0.104 4.207; H -2.073 -1.452 3.415; O 2.286 1.081 -2.508; H 1.939 1.998 -2.523; H 3.106 1.047 -3.060; O -1.710 -3.087 3.413; H -2.339 -3.612 3.930; H -1.849 -3.362 2.472; O 1.702 3.363 0.924; H 0.856 3.470 1.422; H 2.399 3.764 1.465; O -2.010 -3.615 0.750; H -2.903 -3.912 0.516; H -1.946 -2.704 0.396; O -1.874 -1.255 -2.820; H -2.141 -0.385 -3.214; H -2.235 -1.961 -3.376; O -2.187 1.339 -3.417; H -1.724 1.511 -2.571; H -3.066 1.734 -3.306; O 0.999 3.416 -1.717; H 1.367 3.639 -0.831; H 0.660 4.244 -2.092; O -0.758 3.279 2.104; H -0.994 3.606 2.986; H -1.581 3.304 1.560; O 4.560 0.843 -3.987; H 5.263 1.463 -3.737; H 4.436 0.986 -4.939"}], "notes_on_the_results": {"doubts": ["[Ga(C₂H₃N)(H₂O)₅]³⁺: In a cluster with outer waters: It has an imaginary wavenumber of 105i cm⁻¹, which was counted as real, so it may not be a minimum."]}, "run_times": ["a search by a learned potential (OrbMol-v2, with a cheap continuum), with single points by B3LYP-D4 in C-PCM water in PySCF, 3 runs (3 to 22 atoms): 18 to 231 s each on 8 vCPUs (AMD EPYC).", "relaxation of the likeliest forms by B3LYP-D4 in C-PCM water, in PySCF, 3 runs (19 to 25 atoms): 193 to 645 s each on 8 vCPUs (AMD EPYC).", "a search by a learned potential (OrbMol-v2, with a cheap continuum), with single points and forces by B3LYP-D4 in C-PCM water in PySCF, 2 runs (22 to 25 atoms): 124 to 245 s each on 8 vCPUs (AMD EPYC, Intel Xeon).", "relaxation of the likeliest forms by B3LYP-D4 in C-PCM water, in PySCF, 2 runs (3 to 6 atoms): 17 to 21 s each on 4 vCPUs (AMD EPYC, Intel Xeon).", "vibrations by B3LYP-D4 in C-PCM water, in PySCF, 2 runs (3 to 6 atoms): 5 to 19 s each on 4 vCPUs (AMD EPYC).", "def2-TZVPD single points in PySCF, in four functionals in SMD water, and in ωB97M-V also in C-PCM and a vacuum, 9 runs (3 to 22 atoms): 11 to 620 s each on 4 vCPUs (AMD EPYC, Intel Xeon).", "vibrations by B3LYP-D4 in C-PCM water, in PySCF, 3 runs (19 to 22 atoms): 291 to 425 s each on 16 vCPUs (AMD EPYC, Intel Xeon).", "a search of outer waters by a learned potential (OrbMol-v2, with a cheap continuum), 7 runs (42 to 58 atoms): 508 to 1,112 s each on 32 vCPUs (AMD EPYC, Intel Xeon).", "relaxation with outer waters by B3LYP-D4 in C-PCM water, in PySCF, 7 runs (42 to 58 atoms): 319 to 1,029 s each on 16 vCPUs (AMD EPYC, Intel Xeon).", "vibrations with outer waters by B3LYP-D4 in C-PCM water, in PySCF, 12 runs (42 to 58 atoms): 822 to 2,632 s each on 32 vCPUs (AMD EPYC, Intel Xeon).", "def2-TZVPD single points in PySCF, in three functionals in SMD water, 3 runs (55 atoms): 912 to 1,044 s each on 16 vCPUs (AMD EPYC).", "def2-TZVPD single points in PySCF, in three functionals in SMD water, 3 runs (42 atoms): 720 to 1,108 s each on 8 vCPUs (AMD EPYC, Intel Xeon).", "def2-TZVPD single points in PySCF, in three functionals in SMD water (58 atoms): 1,035 s on 32 vCPUs (AMD EPYC).", "ωB97M-V/def2-QZVPPD single point in SMD water, in PySCF, 2 runs (19 to 22 atoms): 126 to 377 s each on 8 vCPUs (AMD EPYC).", "ωB97M-V/def2-QZVPPD single point in SMD water, in PySCF, 2 runs (3 to 6 atoms): 8 to 16 s each on 4 vCPUs (AMD EPYC, Intel Xeon)."]}